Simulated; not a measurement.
{"formula": "ScAgSn2", "space_group": "P4/mmm", "property": "orbital make-up of the electronic states", "method": {"name": "r²SCAN, with Löwdin's projections of the states", "program": "our DFT code", "known_error": "In our tests on 61 crystals, our DFT code and VASP agreed within 0.05 eV on a centre and 1 point on a share nine times in ten, but another choice of orbitals often changes a share by 10 to 60% of itself, and typically moves a centre by 0.1 eV, or by 0.3 for an early metal's d and 0.7 for a metal's p."}, "notes": ["Our DFT code projects the states on free atoms' orbitals, made orthogonal by Löwdin's method, and our own script averages over energy, so counts and shares are approximate.", "A shell's centre is the mean energy of the middle 80% of its filled states, over all its element's atoms, and its marks are the means around their 10% and 90% points. Its count includes its share of the bonds, so a formally empty shell has one too.", "Energies are from the Fermi level, and states are counted down to −12 eV, or −17 for Sc 3d, Sn 5s and Sn 5p. A shell may have gaps between its marks, so its centre is a mean and needn't be a level. Weight in a distant band can pull a mark far out, and the centre too.", "Densities of states are of both spins, and are converged to about 5%, except beside narrow peaks and in dips. Those at the Fermi level are averaged over about 0.1 eV, so beside a steep edge they take in its tail.", "The rest of the states lies in shells that aren't named, such as most elements' outer s, or in no orbital, as between the atoms. Most metals' empty p shells aren't projected on, so their neighbours' counts and shares take in part of that weight.", "The d shell of Sc is wide enough to take in part of the neighbours' states, so its weight in the filled states and at the Fermi level can be too high.", "These states are calculated without spin–orbit coupling, which would split Sn 5p.", "The remaining notes are on the crystal's structure and ground state.", "r²SCAN puts grey tin, the reference for Sn, about 0.1 eV per atom too far below white tin, the metal (against the real difference in Mehl et al., arXiv:2010.07168). So a metal's formation energy can be about 0.1 eV too high for each Sn atom, as our fit to measured intermetallics also finds, with a wide scatter. That changes its energy above the hull only where elemental Sn is a competing phase."], "structure": {"cell": {"a": 4.54, "c": 4.189}, "sites": [["Sc", "1a", 0, 0, 0], ["Ag", "1c", 0.5, 0.5, 0], ["Sn", "2e", 0, 0.5, 0.5]], "relaxed_in": "r²SCAN", "starting_structure": "a calculated one, made by putting other elements into a structure from the Materials Project or the Crystallography Open Database and relaxing it with the learned potential PET-OMat"}, "values": {"filled_shells": {"Sc 3d": {"electrons_per_atom": 2.0, "centre_eV": -1.98, "lower_mark_eV": -6.1, "upper_mark_eV": -0.3}, "Ag 4d": {"electrons_per_atom": 9.8, "centre_eV": -5.23, "lower_mark_eV": -5.8, "upper_mark_eV": -4.1}, "Sn 5s": {"electrons_per_atom": 1.5, "centre_eV": -7.53, "lower_mark_eV": -10.0, "upper_mark_eV": -2.6}, "Sn 5p": {"electrons_per_atom": 2.9, "centre_eV": -3.32, "lower_mark_eV": -7.2, "upper_mark_eV": -0.8}}, "states_at_the_fermi_level_per_eV_per_atom": 0.44, "mean_states_per_eV_per_atom_in_ranges_from_the_fermi_level": {"−1.5 to 0 eV": 0.43, "−0.3 to 0 eV": 0.45, "0 to 0.3 eV": 0.42, "0 to 1.5 eV": 0.57}, "shares_at_the_fermi_level_percent": {"Sc 3d": 41, "Sn 5p": 39, "Sn 5s": 7, "Ag 4d": 3, "the rest": 10}, "states_at_the_fermi_level_per_eV_per_atom_of_its_element": {"Sc 3d": 0.71, "Ag 4d": 0.057, "Sn 5s": 0.061, "Sn 5p": 0.34}}, "ground_state": {"method": "r²SCAN", "program": "our DFT code", "energy_above_hull_meV_per_atom": 55, "magnetic_order": "none"}, "notes_on_the_results": {"notes": ["Within 1.5 eV of the Fermi level the density of states, per eV and atom and averaged over about 0.1 eV, is highest (0.87) at the upper end of that range. Within 1.5 eV of the Fermi level it is lowest (0.37) at −0.95 eV."]}, "run_times": {"this_property": ["Our DFT code, r²SCAN single point with density of states (4 atoms, 576 k-points, 3,600-point k-mesh for the density of states): 21 s on 4 vCPUs (AMD EPYC)."]}}